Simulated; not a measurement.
{"series": "A molecule breaks one of a surface atom's bonds (the etchant: HF; the proton's relay: H₂O; the surface: Si(100)-(2×1), with one H on each dimer atom; the site: 1; the bond: to *Si (a back bond); the atom's end groups: F; the atom's bonds to the solid: 3)", "what_changes": "the reacting element", "about": "These values are gathered from the members' own records, and the series may have further members that aren't given here. A pair of members is compared in the methods that have both. The methods disagree on it if two put it in opposite orders, each by more than any stated margin, and it's otherwise too close to tell if one is within that margin. Signs are counted likewise. A percentage is null where the mean size is within the margin. Agreement between methods doesn't show that they're right.", "quantities": [{"quantity": "the barrier from the lowest earlier minimum on the surface to the saddle, in eV", "methods_and_checks": [{"for": ["Ge", "Sn"], "about": "Plane-wave PAW DFT on slabs in the DFT code, with no zero-point terms. A learned potential proposed the structures, r²SCAN+rVV10 converged them, and any other method is a single point on those. Where 17 saddles from the same search were set against experiments, mostly for small molecules on silicon and metals, r²SCAN+rVV10's energy from the gas was off by 0.38 eV on average (70% of their mean size), and too low in 16. Against seven measured activation energies of eliminations from silanes, halodisilanes and germanes in the gas, r²SCAN+rVV10 with zero-point terms was off by 0.18 eV on average (8%), and missed our mark on the changes between like reactions (0.28 eV off, or about 100% of their mean size). On those molecules ωB97M-V (7%) and CCSD(T) (5%) met our marks. The highest step of one atom's removal didn't predict the measured activation energies of eight whole etches of Si and SiO₂, and missed our mark. Three of those, all by halogens or their atoms, had a stage for which no path to a stable product was found, and the other five were off by 0.8 eV on average (about 80%). RPBE has no dispersion term, so can put a state that dispersion binds, as it does a large adsorbed molecule, far too high. The methods' agreement is therefore also counted without it."}, {"for": ["Si"], "about": "Plane-wave PAW DFT on slabs in the DFT code, with no zero-point terms. A learned potential proposed the structures, r²SCAN+rVV10 converged them, and any other method is a single point on those. Where 17 saddles from the same search were set against experiments, mostly for small molecules on silicon and metals, r²SCAN+rVV10's energy from the gas was off by 0.38 eV on average (70% of their mean size), and too low in 16. Against seven measured activation energies of eliminations from silanes, halodisilanes and germanes in the gas, r²SCAN+rVV10 with zero-point terms was off by 0.18 eV on average (8%), and missed our mark on the changes between like reactions (0.28 eV off, or about 100% of their mean size). On those molecules ωB97M-V (7%) and CCSD(T) (5%) met our marks. The highest step of one atom's removal didn't predict the measured activation energies of eight whole etches of Si and SiO₂, and missed our mark. Three of those, all by halogens or their atoms, had a stage for which no path to a stable product was found, and the other five were off by 0.8 eV on average (about 80%). RPBE has no dispersion term, so can put a state that dispersion binds, as it does a large adsorbed molecule, far too high. The methods' agreement is therefore also counted without it. A value “on a cluster” is a hybrid's on the slab, corrected to the named method on a cluster that is cut from it, and so isn't independent of that hybrid's."}], "members": [{"member": "Ge", "note": "Its own record lists a doubt.", "r²SCAN+rVV10": 1.81, "HSE06-D3(BJ)": 2.02, "rev-vdW-DF2": 1.77, "RPBE": 2.05, "ωB97M-V": 2.12}, {"member": "Si", "note": "Only a later part of the step has a saddle."}, {"member": "Sn", "note": "Its own record lists a doubt.", "r²SCAN+rVV10": 1.52, "HSE06-D3(BJ)": 1.8, "rev-vdW-DF2": 1.51, "RPBE": 1.77, "ωB97M-V": 1.91}], "agreement": {"margin": 0.03, "all methods but RPBE": {"on_each_member's_sign": {"agree": 2, "disagree": 0}, "on_each_pair's_order": {"agree": 1, "disagree": 0}}, "all methods": {"on_each_member's_sign": {"agree": 2, "disagree": 0}, "on_each_pair's_order": {"agree": 1, "disagree": 0}}, "HSE06-D3(BJ) against r²SCAN+rVV10": {"on_each_member's_sign": {"agree": 2, "disagree": 0}, "on_each_pair's_order": {"agree": 1, "disagree": 0}, "mean_difference": 0.245, "mean_absolute_difference_as_percent_of_the_mean_size": 14.7, "mean_absolute_difference_in_changes_between_members_as_percent_of_their_mean_size": 24.1}, "rev-vdW-DF2 against r²SCAN+rVV10": {"on_each_member's_sign": {"agree": 2, "disagree": 0}, "on_each_pair's_order": {"agree": 1, "disagree": 0}, "mean_difference": -0.025, "mean_absolute_difference_as_percent_of_the_mean_size": 1.5, "mean_absolute_difference_in_changes_between_members_as_percent_of_their_mean_size": 10.3}, "ωB97M-V against r²SCAN+rVV10": {"on_each_member's_sign": {"agree": 2, "disagree": 0}, "on_each_pair's_order": {"agree": 1, "disagree": 0}, "mean_difference": 0.35, "mean_absolute_difference_as_percent_of_the_mean_size": 21.0, "mean_absolute_difference_in_changes_between_members_as_percent_of_their_mean_size": 27.6}, "RPBE against r²SCAN+rVV10": {"on_each_member's_sign": {"agree": 2, "disagree": 0}, "on_each_pair's_order": {"agree": 1, "disagree": 0}, "mean_difference": 0.245, "mean_absolute_difference_as_percent_of_the_mean_size": 14.7, "mean_absolute_difference_in_changes_between_members_as_percent_of_their_mean_size": 3.4}}}, {"quantity": "the largest rise on the whole way from the reactants to the products, any desorption included, in eV", "methods_and_checks": [{"for": ["Ge", "Sn"], "about": "Plane-wave PAW DFT on slabs in the DFT code, with no zero-point terms. A learned potential proposed the structures, r²SCAN+rVV10 converged them, and any other method is a single point on those. Where 17 saddles from the same search were set against experiments, mostly for small molecules on silicon and metals, r²SCAN+rVV10's energy from the gas was off by 0.38 eV on average (70% of their mean size), and too low in 16. Against seven measured activation energies of eliminations from silanes, halodisilanes and germanes in the gas, r²SCAN+rVV10 with zero-point terms was off by 0.18 eV on average (8%), and missed our mark on the changes between like reactions (0.28 eV off, or about 100% of their mean size). On those molecules ωB97M-V (7%) and CCSD(T) (5%) met our marks. The highest step of one atom's removal didn't predict the measured activation energies of eight whole etches of Si and SiO₂, and missed our mark. Three of those, all by halogens or their atoms, had a stage for which no path to a stable product was found, and the other five were off by 0.8 eV on average (about 80%). RPBE has no dispersion term, so can put a state that dispersion binds, as it does a large adsorbed molecule, far too high. The methods' agreement is therefore also counted without it."}, {"for": ["Si"], "about": "Plane-wave PAW DFT on slabs in the DFT code, with no zero-point terms. A learned potential proposed the structures, r²SCAN+rVV10 converged them, and any other method is a single point on those. Where 17 saddles from the same search were set against experiments, mostly for small molecules on silicon and metals, r²SCAN+rVV10's energy from the gas was off by 0.38 eV on average (70% of their mean size), and too low in 16. Against seven measured activation energies of eliminations from silanes, halodisilanes and germanes in the gas, r²SCAN+rVV10 with zero-point terms was off by 0.18 eV on average (8%), and missed our mark on the changes between like reactions (0.28 eV off, or about 100% of their mean size). On those molecules ωB97M-V (7%) and CCSD(T) (5%) met our marks. The highest step of one atom's removal didn't predict the measured activation energies of eight whole etches of Si and SiO₂, and missed our mark. Three of those, all by halogens or their atoms, had a stage for which no path to a stable product was found, and the other five were off by 0.8 eV on average (about 80%). RPBE has no dispersion term, so can put a state that dispersion binds, as it does a large adsorbed molecule, far too high. The methods' agreement is therefore also counted without it. A value “on a cluster” is a hybrid's on the slab, corrected to the named method on a cluster that is cut from it, and so isn't independent of that hybrid's."}], "members": [{"member": "Ge", "note": "Its own record lists a doubt.", "r²SCAN+rVV10": 1.81, "HSE06-D3(BJ)": 2.02, "rev-vdW-DF2": 1.77, "RPBE": 2.05, "ωB97M-V": 2.12}, {"member": "Si", "note": "Only a later part of the step has a saddle."}, {"member": "Sn", "note": "Its own record lists a doubt.", "r²SCAN+rVV10": 1.52, "HSE06-D3(BJ)": 1.8, "rev-vdW-DF2": 1.51, "RPBE": 1.77, "ωB97M-V": 1.91}], "agreement": {"margin": 0.03, "all methods but RPBE": {"on_each_member's_sign": {"agree": 2, "disagree": 0}, "on_each_pair's_order": {"agree": 1, "disagree": 0}}, "all methods": {"on_each_member's_sign": {"agree": 2, "disagree": 0}, "on_each_pair's_order": {"agree": 1, "disagree": 0}}, "HSE06-D3(BJ) against r²SCAN+rVV10": {"on_each_member's_sign": {"agree": 2, "disagree": 0}, "on_each_pair's_order": {"agree": 1, "disagree": 0}, "mean_difference": 0.245, "mean_absolute_difference_as_percent_of_the_mean_size": 14.7, "mean_absolute_difference_in_changes_between_members_as_percent_of_their_mean_size": 24.1}, "rev-vdW-DF2 against r²SCAN+rVV10": {"on_each_member's_sign": {"agree": 2, "disagree": 0}, "on_each_pair's_order": {"agree": 1, "disagree": 0}, "mean_difference": -0.025, "mean_absolute_difference_as_percent_of_the_mean_size": 1.5, "mean_absolute_difference_in_changes_between_members_as_percent_of_their_mean_size": 10.3}, "ωB97M-V against r²SCAN+rVV10": {"on_each_member's_sign": {"agree": 2, "disagree": 0}, "on_each_pair's_order": {"agree": 1, "disagree": 0}, "mean_difference": 0.35, "mean_absolute_difference_as_percent_of_the_mean_size": 21.0, "mean_absolute_difference_in_changes_between_members_as_percent_of_their_mean_size": 27.6}, "RPBE against r²SCAN+rVV10": {"on_each_member's_sign": {"agree": 2, "disagree": 0}, "on_each_pair's_order": {"agree": 1, "disagree": 0}, "mean_difference": 0.245, "mean_absolute_difference_as_percent_of_the_mean_size": 14.7, "mean_absolute_difference_in_changes_between_members_as_percent_of_their_mean_size": 3.4}}}, {"quantity": "the saddle's energy from the gas, in eV", "methods_and_checks": [{"for": ["Ge", "Sn"], "about": "Plane-wave PAW DFT on slabs in the DFT code, with no zero-point terms. A learned potential proposed the structures, r²SCAN+rVV10 converged them, and any other method is a single point on those. Where 17 saddles from the same search were set against experiments, mostly for small molecules on silicon and metals, r²SCAN+rVV10's energy from the gas was off by 0.38 eV on average (70% of their mean size), and too low in 16. Against seven measured activation energies of eliminations from silanes, halodisilanes and germanes in the gas, r²SCAN+rVV10 with zero-point terms was off by 0.18 eV on average (8%), and missed our mark on the changes between like reactions (0.28 eV off, or about 100% of their mean size). On those molecules ωB97M-V (7%) and CCSD(T) (5%) met our marks. The highest step of one atom's removal didn't predict the measured activation energies of eight whole etches of Si and SiO₂, and missed our mark. Three of those, all by halogens or their atoms, had a stage for which no path to a stable product was found, and the other five were off by 0.8 eV on average (about 80%). RPBE has no dispersion term, so can put a state that dispersion binds, as it does a large adsorbed molecule, far too high. The methods' agreement is therefore also counted without it."}, {"for": ["Si"], "about": "Plane-wave PAW DFT on slabs in the DFT code, with no zero-point terms. A learned potential proposed the structures, r²SCAN+rVV10 converged them, and any other method is a single point on those. Where 17 saddles from the same search were set against experiments, mostly for small molecules on silicon and metals, r²SCAN+rVV10's energy from the gas was off by 0.38 eV on average (70% of their mean size), and too low in 16. Against seven measured activation energies of eliminations from silanes, halodisilanes and germanes in the gas, r²SCAN+rVV10 with zero-point terms was off by 0.18 eV on average (8%), and missed our mark on the changes between like reactions (0.28 eV off, or about 100% of their mean size). On those molecules ωB97M-V (7%) and CCSD(T) (5%) met our marks. The highest step of one atom's removal didn't predict the measured activation energies of eight whole etches of Si and SiO₂, and missed our mark. Three of those, all by halogens or their atoms, had a stage for which no path to a stable product was found, and the other five were off by 0.8 eV on average (about 80%). RPBE has no dispersion term, so can put a state that dispersion binds, as it does a large adsorbed molecule, far too high. The methods' agreement is therefore also counted without it. A value “on a cluster” is a hybrid's on the slab, corrected to the named method on a cluster that is cut from it, and so isn't independent of that hybrid's."}], "members": [{"member": "Ge", "note": "Its own record lists a doubt.", "r²SCAN+rVV10": 0.75, "HSE06-D3(BJ)": 1.08, "rev-vdW-DF2": 0.8, "RPBE": 1.67, "ωB97M-V": 1.13}, {"member": "Si", "note": "Only a later part of the step has a saddle."}, {"member": "Sn", "note": "Its own record lists a doubt.", "r²SCAN+rVV10": 0.38, "HSE06-D3(BJ)": 0.77, "rev-vdW-DF2": 0.46, "RPBE": 1.3, "ωB97M-V": 0.84}], "agreement": {"margin": 0.03, "all methods but RPBE": {"on_each_member's_sign": {"agree": 2, "disagree": 0}, "on_each_pair's_order": {"agree": 1, "disagree": 0}}, "all methods": {"on_each_member's_sign": {"agree": 2, "disagree": 0}, "on_each_pair's_order": {"agree": 1, "disagree": 0}}, "HSE06-D3(BJ) against r²SCAN+rVV10": {"on_each_member's_sign": {"agree": 2, "disagree": 0}, "on_each_pair's_order": {"agree": 1, "disagree": 0}, "mean_difference": 0.36, "mean_absolute_difference_as_percent_of_the_mean_size": 63.7, "mean_absolute_difference_in_changes_between_members_as_percent_of_their_mean_size": 16.2}, "rev-vdW-DF2 against r²SCAN+rVV10": {"on_each_member's_sign": {"agree": 2, "disagree": 0}, "on_each_pair's_order": {"agree": 1, "disagree": 0}, "mean_difference": 0.065, "mean_absolute_difference_as_percent_of_the_mean_size": 11.5, "mean_absolute_difference_in_changes_between_members_as_percent_of_their_mean_size": 8.1}, "ωB97M-V against r²SCAN+rVV10": {"on_each_member's_sign": {"agree": 2, "disagree": 0}, "on_each_pair's_order": {"agree": 1, "disagree": 0}, "mean_difference": 0.42, "mean_absolute_difference_as_percent_of_the_mean_size": 74.3, "mean_absolute_difference_in_changes_between_members_as_percent_of_their_mean_size": 21.6}, "RPBE against r²SCAN+rVV10": {"on_each_member's_sign": {"agree": 2, "disagree": 0}, "on_each_pair's_order": {"agree": 1, "disagree": 0}, "mean_difference": 0.92, "mean_absolute_difference_as_percent_of_the_mean_size": 162.8, "mean_absolute_difference_in_changes_between_members_as_percent_of_their_mean_size": 0.0}}}, {"quantity": "the adsorption energy, in eV", "methods_and_checks": [{"for": ["Ge", "Sn"], "about": "Plane-wave PAW DFT on slabs in the DFT code, with no zero-point terms. A learned potential proposed the structures, r²SCAN+rVV10 converged them, and any other method is a single point on those. Where 17 saddles from the same search were set against experiments, mostly for small molecules on silicon and metals, r²SCAN+rVV10's energy from the gas was off by 0.38 eV on average (70% of their mean size), and too low in 16. Against seven measured activation energies of eliminations from silanes, halodisilanes and germanes in the gas, r²SCAN+rVV10 with zero-point terms was off by 0.18 eV on average (8%), and missed our mark on the changes between like reactions (0.28 eV off, or about 100% of their mean size). On those molecules ωB97M-V (7%) and CCSD(T) (5%) met our marks. The highest step of one atom's removal didn't predict the measured activation energies of eight whole etches of Si and SiO₂, and missed our mark. Three of those, all by halogens or their atoms, had a stage for which no path to a stable product was found, and the other five were off by 0.8 eV on average (about 80%). RPBE has no dispersion term, so can put a state that dispersion binds, as it does a large adsorbed molecule, far too high. The methods' agreement is therefore also counted without it."}, {"for": ["Si"], "about": "Plane-wave PAW DFT on slabs in the DFT code, with no zero-point terms. A learned potential proposed the structures, r²SCAN+rVV10 converged them, and any other method is a single point on those. Where 17 saddles from the same search were set against experiments, mostly for small molecules on silicon and metals, r²SCAN+rVV10's energy from the gas was off by 0.38 eV on average (70% of their mean size), and too low in 16. Against seven measured activation energies of eliminations from silanes, halodisilanes and germanes in the gas, r²SCAN+rVV10 with zero-point terms was off by 0.18 eV on average (8%), and missed our mark on the changes between like reactions (0.28 eV off, or about 100% of their mean size). On those molecules ωB97M-V (7%) and CCSD(T) (5%) met our marks. The highest step of one atom's removal didn't predict the measured activation energies of eight whole etches of Si and SiO₂, and missed our mark. Three of those, all by halogens or their atoms, had a stage for which no path to a stable product was found, and the other five were off by 0.8 eV on average (about 80%). RPBE has no dispersion term, so can put a state that dispersion binds, as it does a large adsorbed molecule, far too high. The methods' agreement is therefore also counted without it. A value “on a cluster” is a hybrid's on the slab, corrected to the named method on a cluster that is cut from it, and so isn't independent of that hybrid's."}], "members": [{"member": "Ge", "note": "Its own record lists a doubt.", "r²SCAN+rVV10": -1.05, "HSE06-D3(BJ)": -0.95, "rev-vdW-DF2": -0.97, "RPBE": -0.39, "ωB97M-V": -1.0}, {"member": "Si", "note": "Its own record lists a doubt. Its path starts with one bond already parted, for which no saddle was located.", "r²SCAN+rVV10": -0.91, "CCSD(T) on a cluster": -0.8, "HSE06-D3(BJ)": -0.81, "rev-vdW-DF2": -0.83, "RPBE": -0.28, "ωB97M-V": -0.86}, {"member": "Sn", "note": "Its own record lists a doubt.", "r²SCAN+rVV10": -1.14, "HSE06-D3(BJ)": -1.03, "rev-vdW-DF2": -1.05, "RPBE": -0.47, "ωB97M-V": -1.07}], "agreement": {"margin": 0.03, "all methods but RPBE and CCSD(T) on a cluster": {"on_each_member's_sign": {"agree": 3, "disagree": 0}, "on_each_pair's_order": {"agree": 3, "disagree": 0}}, "all methods": {"on_each_member's_sign": {"agree": 3, "disagree": 0}, "on_each_pair's_order": {"agree": 3, "disagree": 0}}, "HSE06-D3(BJ) against r²SCAN+rVV10": {"on_each_member's_sign": {"agree": 3, "disagree": 0}, "on_each_pair's_order": {"agree": 3, "disagree": 0}, "mean_difference": 0.103, "mean_absolute_difference_as_percent_of_the_mean_size": 10.0, "mean_absolute_difference_in_changes_between_members_as_percent_of_their_mean_size": 4.3}, "rev-vdW-DF2 against r²SCAN+rVV10": {"on_each_member's_sign": {"agree": 3, "disagree": 0}, "on_each_pair's_order": {"agree": 3, "disagree": 0}, "mean_difference": 0.0833, "mean_absolute_difference_as_percent_of_the_mean_size": 8.1, "mean_absolute_difference_in_changes_between_members_as_percent_of_their_mean_size": 4.3}, "ωB97M-V against r²SCAN+rVV10": {"on_each_member's_sign": {"agree": 3, "disagree": 0}, "on_each_pair's_order": {"agree": 3, "disagree": 0}, "mean_difference": 0.0567, "mean_absolute_difference_as_percent_of_the_mean_size": 5.5, "mean_absolute_difference_in_changes_between_members_as_percent_of_their_mean_size": 8.7}, "RPBE against r²SCAN+rVV10": {"on_each_member's_sign": {"agree": 3, "disagree": 0}, "on_each_pair's_order": {"agree": 3, "disagree": 0}, "mean_difference": 0.653, "mean_absolute_difference_as_percent_of_the_mean_size": 63.2, "mean_absolute_difference_in_changes_between_members_as_percent_of_their_mean_size": 17.4}}}, {"quantity": "the reaction energy, in eV", "methods_and_checks": [{"for": ["Ge", "Sn"], "about": "Plane-wave PAW DFT on slabs in the DFT code, with no zero-point terms. A learned potential proposed the structures, r²SCAN+rVV10 converged them, and any other method is a single point on those. Where 17 saddles from the same search were set against experiments, mostly for small molecules on silicon and metals, r²SCAN+rVV10's energy from the gas was off by 0.38 eV on average (70% of their mean size), and too low in 16. Against seven measured activation energies of eliminations from silanes, halodisilanes and germanes in the gas, r²SCAN+rVV10 with zero-point terms was off by 0.18 eV on average (8%), and missed our mark on the changes between like reactions (0.28 eV off, or about 100% of their mean size). On those molecules ωB97M-V (7%) and CCSD(T) (5%) met our marks. The highest step of one atom's removal didn't predict the measured activation energies of eight whole etches of Si and SiO₂, and missed our mark. Three of those, all by halogens or their atoms, had a stage for which no path to a stable product was found, and the other five were off by 0.8 eV on average (about 80%). RPBE has no dispersion term, so can put a state that dispersion binds, as it does a large adsorbed molecule, far too high. The methods' agreement is therefore also counted without it."}, {"for": ["Si"], "about": "Plane-wave PAW DFT on slabs in the DFT code, with no zero-point terms. A learned potential proposed the structures, r²SCAN+rVV10 converged them, and any other method is a single point on those. Where 17 saddles from the same search were set against experiments, mostly for small molecules on silicon and metals, r²SCAN+rVV10's energy from the gas was off by 0.38 eV on average (70% of their mean size), and too low in 16. Against seven measured activation energies of eliminations from silanes, halodisilanes and germanes in the gas, r²SCAN+rVV10 with zero-point terms was off by 0.18 eV on average (8%), and missed our mark on the changes between like reactions (0.28 eV off, or about 100% of their mean size). On those molecules ωB97M-V (7%) and CCSD(T) (5%) met our marks. The highest step of one atom's removal didn't predict the measured activation energies of eight whole etches of Si and SiO₂, and missed our mark. Three of those, all by halogens or their atoms, had a stage for which no path to a stable product was found, and the other five were off by 0.8 eV on average (about 80%). RPBE has no dispersion term, so can put a state that dispersion binds, as it does a large adsorbed molecule, far too high. The methods' agreement is therefore also counted without it. A value “on a cluster” is a hybrid's on the slab, corrected to the named method on a cluster that is cut from it, and so isn't independent of that hybrid's."}], "members": [{"member": "Ge", "note": "Its own record lists a doubt.", "r²SCAN+rVV10": -0.07, "HSE06-D3(BJ)": 0.17, "rev-vdW-DF2": 0.01, "RPBE": 0.38, "ωB97M-V": -0.04}, {"member": "Si", "note": "Its own record lists a doubt.", "r²SCAN+rVV10": -0.87, "CCSD(T) on a cluster": -0.79, "HSE06-D3(BJ)": -0.64, "rev-vdW-DF2": -0.74, "RPBE": -0.33, "ωB97M-V": -0.89}, {"member": "Sn", "note": "Its own record lists a doubt.", "r²SCAN+rVV10": -0.13, "HSE06-D3(BJ)": 0.15, "rev-vdW-DF2": -0.05, "RPBE": 0.27, "ωB97M-V": -0.03}], "agreement": {"margin": 0.03, "all methods but RPBE and CCSD(T) on a cluster": {"on_each_member's_sign": {"agree": 1, "disagree": 2}, "on_each_pair's_order": {"agree": 2, "disagree": 0, "too_close_to_tell": 1}}, "all methods": {"on_each_member's_sign": {"agree": 1, "disagree": 2}, "on_each_pair's_order": {"agree": 2, "disagree": 0, "too_close_to_tell": 1}}, "HSE06-D3(BJ) against r²SCAN+rVV10": {"on_each_member's_sign": {"agree": 1, "disagree": 2}, "on_each_pair's_order": {"agree": 2, "disagree": 0, "too_close_to_tell": 1}, "mean_difference": 0.25, "mean_absolute_difference_as_percent_of_the_mean_size": 70.1, "mean_absolute_difference_in_changes_between_members_as_percent_of_their_mean_size": 6.3}, "rev-vdW-DF2 against r²SCAN+rVV10": {"on_each_member's_sign": {"agree": 2, "disagree": 0, "too_close_to_tell": 1}, "on_each_pair's_order": {"agree": 3, "disagree": 0}, "mean_difference": 0.0967, "mean_absolute_difference_as_percent_of_the_mean_size": 27.1, "mean_absolute_difference_in_changes_between_members_as_percent_of_their_mean_size": 6.2}, "ωB97M-V against r²SCAN+rVV10": {"on_each_member's_sign": {"agree": 2, "disagree": 0, "too_close_to_tell": 1}, "on_each_pair's_order": {"agree": 2, "disagree": 0, "too_close_to_tell": 1}, "mean_difference": 0.0367, "mean_absolute_difference_as_percent_of_the_mean_size": 14.0, "mean_absolute_difference_in_changes_between_members_as_percent_of_their_mean_size": 15.0}, "RPBE against r²SCAN+rVV10": {"on_each_member's_sign": {"agree": 1, "disagree": 2}, "on_each_pair's_order": {"agree": 3, "disagree": 0}, "mean_difference": 0.463, "mean_absolute_difference_as_percent_of_the_mean_size": 129.9, "mean_absolute_difference_in_changes_between_members_as_percent_of_their_mean_size": 17.5}}}]}